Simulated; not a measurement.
{"molecule": "BaBr", "what": "The cross section and rate for the ionisation of barium monobromide by electrons, with its polarisability, in the gas", "formula": "BaBr", "about": "Each species is calculated as one molecule in vacuum, in its lowest form found. Molecules are chosen to fill series, and some have never been made.", "series": ["The ions of MBr, in the gas", "The ions of BaX, in the gas"], "method": {"structure": "The lowest form found of the neutral, a doublet, from starts that the learned potential OrbMol-v2 proposed. It was relaxed in ωB97X-D3(BJ), in PySCF.", "cross_section": "The binary-encounter-Bethe (BEB) model of Kim and Rudd (Phys. Rev. A 50, 3954), a formula with no fitted constant, on the binding and kinetic energies of Hartree–Fock orbitals from PySCF 2.15.1. Those are in def2-TZVP. The level with the largest share (89%) of the orbital that ωB97X-D3(BJ)'s ion lacks is moved to ωB97M-V's vertical ionisation energy, as is any that lies above that, and the others keep Hartree–Fock's energies, which are often too deep. The rates depend strongly on those levels, so they're rougher than the peak. It's the total over all the ions that a collision gives, but leaves out excitation followed by autoionisation. Orbitals of like energies are listed together. Atoms beyond Ne have that basis uncontracted, and SBKJC core potentials, after Huo and Kim (Chem. Phys. Lett. 319, 576). Ionisation from those cores is left out. Ba's 5p shell would add 12% to BaF2's peak.", "on_G₀W₀'s_levels": "The same sum, on ωB97X-D3(BJ)'s orbitals in that basis, with their binding energies from PySCF's G₀W₀ (density-fitted, by analytic continuation), and with no level moved. Each estimates a band of the photoelectron spectrum, without spin–orbit coupling, though beyond about 20 eV a real band often breaks up into satellites. Levels that DFT puts deeper than 40 eV only keep DFT's energies, and are marked so. A level's make-up is Löwdin's, in the free atoms' orbitals. Each spin has levels of its own, which only roughly stand for the ion's multiplets.", "dipole_and_polarisability": "ωB97M-V without its VV10 term, in PySCF, with all electrons in x2c-TZVPPall and diffuse functions. The polarisability is the electronic part alone, from the dipole in small static fields."}, "checks_against_measurements": ["On 13 measured peak cross sections of main-group molecules (etchants, CO2 and halides of Si, Ga, Ge and Sn), BEB on Hartree–Fock's levels is off by a mean of 1.54 Å² (20.6%), and it misses the limits that were set beforehand (20% in values, 50% in their differences, and 85% of those with the right sign). Its mean signed error is -9.8%, and its largest is 3.71 Å². Its differences between related molecules are 38% off, and 10 of the 11 that are clearly not zero have the right sign. On those 13, BEB on G₀W₀'s levels is off by 22.7%, and misses the limits too. On 7 more (alcohols, oxides of nitrogen and C2H2), which are too few to judge, the two are off by 12.5% and 20.6%, or 16.1% and 19.5% with a rough value for SiMe4.", "The rates, and the cross sections away from the peak, aren't checked.", "On 240 measured photoelectron bands up to 20 eV, of 50 small closed-shell molecules with no metal (matched in order), G₀W₀ is off by a mean of 0.24 eV (1.6%) and at most 1.0 eV, which passes the limit of 3% that was set beforehand. On 58 measured first bands of closed shells, many with heavy atoms, G₀W₀ is off by a mean of 0.15 eV (1.3%) and at most 0.5 eV, which passes the limit of 3% that was set beforehand. Radicals' aren't checked.", "On 16 measured polarisabilities (of hydrides, halides, three metallocenes and OsO4), ωB97M-V is off by a mean of 0.31 Å³ (3.6%), which passes the limit of 6% that was set beforehand, as do its trends. It had no case like this one, so this counts as unchecked."], "vertical_ionisation_energy_eV": {"ωB97M-V": 4.88, "PBE0-D3(BJ)": 5.01, "r²SCAN-D4": 4.92, "B2GP-PLYP-D3(BJ)": 5.0, "CCSD(T)": 5.01}, "Hartree–Fock_orbitals_[binding_eV,kinetic_eV,electrons]": [[4.9, 2.1, 1, "moved to the ionisation energy"], [10.1, 16.4, 4], [10.5, 17.6, 2], [25.8, 13.2, 2]], "BEB_cross_section_Å²": {"8 eV": 3.18, "10 eV": 4.31, "12 eV": 5.94, "15 eV": 7.9, "20 eV": 9.81, "30 eV": 11.2, "50 eV": 11.0, "70 eV": 10.1, "100 eV": 8.76, "200 eV": 5.98, "500 eV": 3.14, "1000 eV": 1.82}, "its_peak": {"eV": 37, "Å²": 11.3}, "BEB_rate_coefficient_for_Maxwellian_electrons_m³_per_s": {"kT = 2 eV": {"value": 6.9e-15, "with_the_methods'_highest_and_lowest_ionisation_energies": [6.3e-15, 6.9e-15]}, "kT = 3 eV": {"value": 2.1e-14, "with_the_methods'_highest_and_lowest_ionisation_energies": [2e-14, 2.1e-14]}, "kT = 5 eV": {"value": 6e-14, "with_the_methods'_highest_and_lowest_ionisation_energies": [5.7e-14, 6e-14]}, "kT = 10 eV": {"value": 1.5e-13, "with_the_methods'_highest_and_lowest_ionisation_energies": [1.5e-13, 1.5e-13]}}, "on_G₀W₀'s_levels": {"G₀W₀_levels_[binding_eV,kinetic_eV,electrons,make-up]": [[5.1, 2.3, 1, "84% Ba 6s"], [9.6, 16.5, 4, "98% Br 4p"], [10.0, 17.7, 2, "96% Br 4p"], [22.1, 13.4, 2, "97% Br 4s"]], "BEB_cross_section_Å²": {"8 eV": 2.61, "10 eV": 3.85, "12 eV": 5.7, "15 eV": 7.8, "20 eV": 9.83, "30 eV": 11.4, "50 eV": 11.4, "70 eV": 10.4, "100 eV": 9.08, "200 eV": 6.2, "500 eV": 3.26, "1000 eV": 1.89}, "its_peak": {"eV": 38, "Å²": 11.6}, "BEB_rate_coefficient_for_Maxwellian_electrons_m³_per_s": {"kT = 2 eV": 5.8e-15, "kT = 3 eV": 1.9e-14, "kT = 5 eV": 5.7e-14, "kT = 10 eV": 1.5e-13}, "agreement": "Its first level, at 5.13 eV, is 5% above ωB97M-V's vertical ionisation energy. Its peak is 3% above that on Hartree–Fock's levels, and its rate at kT = 3 eV is 11% below theirs."}, "in_ωB97M-V": {"dipole_moment_D": 4.65, "mean_polarisability_Å³": 38.7}, "atoms_in_ωB97X-D3(BJ)_Å": "Ba 0.000 0.000 0.000; Br -2.285 0.740 1.388", "run_times": ["ωB97X-D3(BJ) relaxations of a neutral species, with its vibrations, and its single points in four functionals and with spin–orbit coupling, and its ions at that structure, its Hartree–Fock orbitals and its dipole in small fields, in PySCF (2 atoms): 167 s on 4 vCPUs (AMD EPYC).", "ωB97X-D3(BJ) single points of a neutral and its cation, with the neutral's Hartree–Fock orbitals and G0W0 levels, in PySCF (2 atoms): 19 s on 4 vCPUs (AMD EPYC)."]}